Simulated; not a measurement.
{"formula": "NaPdUS3", "space_group": "Cmcm", "property": "magnetic ordering temperature, exchange couplings and magnons", "method": {"name": "r²SCAN fit to collinear orders' energies, with a classical Monte Carlo", "program": "The DFT code and UppASD 6.0.2", "known_error": "Our tests had too few crystals with such spins to give its error."}, "notes": ["The couplings are from the energies of collinear orders, with the relaxed crystal held. 12 runs were made, in cells of up to 24 atoms. The k-meshes have 40 to 80 points.", "The Curie–Weiss temperature is much rougher than an ordering temperature, and can have the wrong sign where couplings compete.", "With the same couplings, quantum spins S would have mean-field and Curie–Weiss temperatures (S + 1)/S times as large as these classical ones.", "The remaining notes are on the crystal's structure and ground state.", "A partly filled 5f shell has several states in r²SCAN, and a calculation can end in one that is up to 0.1 eV per atom above the lowest, with another gap and another ranking of the magnetic orders.", "The ground state's moments on uranium are the spins alone, without the orbital moments that spin–orbit coupling brings. The real moments on uranium, and their order, may be quite different, or they may vanish.", "r²SCAN puts the filled 5f levels of uranium too high and the empty ones too low, so the real gap may be much wider than r²SCAN's.", "With spin–orbit coupling a gap in r²SCAN is usually too narrow, so it needn't be nearer the real one than the gap without.", "r²SCAN can choose the wrong magnetic order, or give one to a crystal that really has none."], "caution": "Some of these results are doubtful; see the notes after them.", "values": {"neel_temperature_K": null}, "structure": {"cell": {"a": 3.98, "b": 12.708, "c": 10.253}, "sites": [["Na", "4c", 0, 0.259, 0.25], ["Pd", "4c", 0, 0.5483, 0.25], ["U", "4a", 0, 0, 0], ["S", "4c", 0, 0.9323, 0.25], ["S", "8f", 0, 0.3643, 0.5457]], "relaxed_in": "r²SCAN", "starting_structure": "a calculated one from the Open Quantum Materials Database"}, "ground_state": {"method": "r²SCAN", "program": "dft", "energy_above_hull_meV_per_atom": 56, "magnetic_order": "antiferromagnetic"}, "notes_on_the_results": {"notes": ["Those differ slightly, which adds to the error of any difference between the runs, and can by itself fail a check.", "The fit is too poor for any of the figures below to be given as a value. Such a misfit comes from couplings of more than two spins, from orbitals that are filled differently in different orders, or from longer couplings than could be fitted.", "They are fitted to E = −Σ J e·e over pairs of unit vectors, so a positive J favours parallel spins. There are 4 couplings, out to 6.7 Å, which take in those of longer bonds. Of the couplings, 1 is too small to tell from none, and taken as none. The model lacks a coupling between spins two steps apart along a row of neighbours, at 8.0 Å, which no order in a merely doubled cell can show. The fit misses the energies by 23 meV per spin, where those energies span 140 meV per spin. The spins are U 1.0 μB, as their shares of the net moment when all are parallel. Spin–orbit coupling is left out, and the functional describes the f moments of U badly, so what follows may be far from the truth.", "The chief couplings in meV, each with the first atom's number of such neighbours and how their spins lie: U–U −34.3 (2 at 3.98 Å, opposed), +26.0 (2 at 5.13 Å, opposed), +16.0 (4 at 6.49 Å, parallel).", "All of one atom's couplings add up to: U +80.4 meV. In such a sum each counts as positive where it favours this order. In the model, parallel spins lie 17 meV per spin above this order, with the structure held.", "In the model this order is stable against every small turn, so no spiral, canting or other order lies lower.", "In a classical Monte Carlo (UppASD) it orders at 108 K, against 311 K in mean field. In one direction its order has next to no stiffness, since its layers or chains are hardly coupled or since couplings cancel, and a lone layer or chain of such spins never quite orders. So the Monte Carlo's figure is only an estimate: the temperature at which the order spreads across the finite sample that was simulated, or across one of its layers. Whether and where the real crystal orders would depend on its anisotropy and on quantum fluctuations, which are left out. Couplings that oppose this order cancel 39% of those that favour it. The Monte Carlo's figure is sensitive to errors in that share. The Curie–Weiss temperature is +183 K for these classical spins.", "Magnons, by UppASD's linear spin-wave theory without anisotropy: their band is 161 meV wide, and long waves travel at 57 km/s in the fastest direction. The long waves' speed in the slowest direction couldn't be settled."]}, "run_times": {"this_property": ["r²SCAN single point, 9 runs (24 atoms, 40 k-points, spin-polarised): 19 to 36 s each on 16 vCPUs, summing to 4.1 min.", "r²SCAN single point (12 atoms, 80 k-points, spin-polarised): 33 s on 4 vCPUs (Intel Xeon).", "r²SCAN single point (12 atoms, 80 k-points, spin-polarised): 7.1 min on 4 vCPUs (Intel Xeon).", "r²SCAN single point (24 atoms, 40 k-points, spin-polarised): 41 s on 16 vCPUs (Intel Xeon).", "UppASD, classical Heisenberg Monte Carlo temperature scan with the model's ground state and spin waves (4 spins and 16 couplings per cell, supercells of some thousands of spins): 23 s on 16 vCPUs (AMD EPYC).", "Together these used 1.9 vCPU-hours."]}}